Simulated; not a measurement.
{"formula": "SnTe2", "space_group": "Pbca", "property": "surface energy and work function", "of": {"face": "(0 1 0)", "termination": "Te, with Sn at 0.81 Å beneath it as cut"}, "method": {"name": "r²SCAN+rVV10 on a slab", "program": "dft", "known_error": "In our r²SCAN tests, work functions were 0.2 eV too low on average and up to 0.7 (37 faces of 16 crystals), and five elements' mean surface energies within 21% of measurement; compounds' are untested."}, "notes": ["The surface stress is rough: in our test on one face of a metal, it went from 0.8 to 1.9 N/m with the mesh and the thickness.", "The cut breaks 7.0 Sn–Te (3.18 Å) bonds per nm², for the two new faces together.", "The slab is bare and stoichiometric. A learned potential (PET-OMat) chose its cut and starting positions, from which r²SCAN+rVV10 relaxed it. A reconstruction may have been missed, and no other thickness was tried.", "The values leave out spin–orbit coupling.", "The remaining notes are on the crystal's structure and ground state.", "The crystal's structure is within 0.1 Å of space group Pa-3."], "caution": "Some of these results are doubtful; see the notes after them.", "values": {"surface_energy_J_per_m2": 0.2, "work_function_eV": null, "tensile_surface_stress_averaged_over_directions_N_per_m": 0.6, "outer_atoms_move_out_from_slab_middle_A": {"Te": -0.08}}, "structure": {"cell": {"a": 7.51, "b": 7.566, "c": 7.558}, "sites": [["Sn", "4a", 0, 0, 0], ["Te", "8c", 0.1047, 0.1069, 0.3932]], "relaxed_in": "r²SCAN+rVV10", "starting_structure": "a calculated one from the Open Quantum Materials Database", "slab": {"atoms": 24, "thickness_A": 15.1, "surface_cell": {"a": 7.51, "b": 7.56, "gamma": 90.0}}}, "ground_state": {"method": "r²SCAN+rVV10", "program": "dft", "energy_above_hull_meV_per_atom": 91, "magnetic_order": "none"}, "notes_on_the_results": {"notes": ["The crystal has next to no gap, but the slab has one of 0.49 eV, and its Fermi level is taken at the middle of that. So its levels are unreliable, and aren't given as values.", "The atoms of so soft a crystal can stay where the learned potential left them, with forces under the limit, so the outer atoms' moves are unsure.", "The remaining notes are on the crystal's structure and ground state.", "Another structure of this formula, one built by analogy with a form of SnS₂, in space group P6_3mc, lies 48 meV per atom below the crystal.", "Spin–orbit coupling takes the ground state's density of states at the Fermi level from 0.17 to 0.23 per eV per atom."]}, "run_times": {"this_property": ["The learned potential PET-OMat, first guess at the structure, which DFT may not use (12 atoms): 11 s on 4 vCPUs (AMD EPYC).", "The learned potential PET-OMat, screening and relaxations of candidate slabs, 3 runs (at most 112 atoms): from 50 s (1 face) to 6.9 min (12 faces) on 16 vCPUs (AMD EPYC), summing to 8.7 min.", "r²SCAN+rVV10 relaxation in a fixed cell, 3 runs (24 atoms, 25 k-points, cell with vacuum, 5 steps): 35 to 41 s each on 16 vCPUs, summing to 1.9 min.", "r²SCAN+rVV10 single point, 6 runs: from 13 s (12 atoms, 576 k-points) to 52 s (24 atoms, 64 k-points, cell with vacuum) on 16 vCPUs (AMD EPYC), summing to 3.3 min.", "r²SCAN+rVV10 single point with band energies, 3 runs (24 atoms, 64 k-points, bands at 16 k-points, cell with vacuum): 53 to 74 s each on 16 vCPUs (AMD EPYC), summing to 3.2 min.", "Together these used 4.6 vCPU-hours.", "These runs were for 3 cuts of its faces together."]}}